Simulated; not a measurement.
{"formula": "Ce2CrN3", "space_group": "Immm", "property": "magnetic moments under pressure", "method": {"name": "r²SCAN, from cells of slightly less and more volume with the shape and atoms relaxed, at 0 K", "program": "dft", "known_error": "In our tests of r²SCAN on three strongly magnetic metals, the net moment's fall with pressure was within 12% of the measured one in two of them, but three times too small in YFe₂, and in 29 crystals whose d ln m/d ln V was 1 or more, another meta-GGA found no magnetic order in half, and typically differed by a factor of two in the rest."}, "notes": ["The remaining notes are on the crystal's structure and ground state.", "r²SCAN leaves the 4f electron of trivalent Ce at the Fermi level, which can make an insulator a metal. A partly filled 4f shell has several states in r²SCAN, and a calculation can end in one that is up to 0.1 eV per atom above the lowest.", "r²SCAN can give a metal moments that are too large, or that the real one lacks, and can choose the wrong order."], "values": {"log_moment_slope_with_log_volume": 1.1, "hydrostatic_bulk_modulus_GPa": 176}, "structure": {"cell": {"a": 3.425, "b": 3.831, "c": 12.476}, "sites": [["Ce", "4i", 0, 0, 0.354], ["Cr", "2a", 0, 0, 0], ["N", "2d", 0.5, 0, 0.5], ["N", "4i", 0, 0, 0.1662]], "relaxed_in": "r²SCAN", "starting_structure": "a calculated one from the Materials Project"}, "ground_state": {"method": "r²SCAN", "program": "dft", "energy_above_hull_meV_per_atom": 0, "magnetic_order": "antiferromagnetic"}, "notes_on_the_results": {"notes": ["With 2% less and more volume (steps of 0.02 in ln V), and the shape and atoms relaxed, in the same magnetic order, the pressure changes by +3.67 and −3.35 GPa, which is a bulk modulus of 176 GPa. Each 1% of volume changes a by 0.49%, b by 0.29% and c by 0.22%.", "The integral of the spin density's size, which is 0.55 μB per atom, changes by −2.16% when squeezed and by +2.23% when stretched, so d ln m/d ln V is 1.10."]}, "run_times": {"this_property": ["r²SCAN relaxation in a fixed cell, 7 runs (12 atoms, 512 k-points, spin-polarised): from 1.7 min to 6.8 min (both of those: 3 steps) on 16 vCPUs (AMD EPYC), summing to 19 min."]}}